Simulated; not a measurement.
{"formula": "BaPd2In4", "space_group": "Pnma", "property": "relaxed structure and formation energy", "method": {"name": "r²SCAN", "program": "dft", "known_error": "On alloys and other crystals with few anions or none in our tests, it missed measured formation enthalpies by 0.05 eV per atom and volumes by 1.5% on average. Its competing phases and elements may have used any of our builds. Put on one zero, their energies agreed within 0.13 meV per atom in nine of ten, but about one magnetic run in fifty ended in another state."}, "notes": ["A learned potential took the relaxation's first steps, and DFT finished it. No distortion of lower symmetry was looked for, except any that an order of spins or orbitals brings, so the crystal may be unstable against one.", "The hull is built from a list of measured and predicted phases of these elements, in the same method. Most of those were relaxed by a learned potential and then loosely by DFT, which in a few left the potential's cell as it was.", "In our tests the cohesive energies of 22 transition metals missed by 0.4 eV per atom on average, and a compound carries its elements' errors in proportion.", "The states at the Fermi level are averaged over about 0.1 eV.", "A label such as Pd1 counts that element's sites, in the structure's order.", "The formation energy is relative to bcc Ba, fcc Pd (ferromagnetic in r²SCAN, unlike the real metal; the moments lower that metal by about 10 meV per Pd atom) and tetragonal In.", "Our list of phases has no other structure of this formula, so none was compared."], "values": {"formation_energy_eV_per_atom": -0.617, "energy_above_hull_meV_per_atom": 2, "cohesive_energy_eV_per_atom": 3.45, "band_gap_eV": 0.0, "states_at_fermi_level_per_eV_per_atom": 0.36, "unenhanced_sommerfeld_coefficient_mJ_per_K2_per_mol_of_atoms": 0.84, "density_g_per_cm3": 7.82, "volume_Å3_per_atom": 24.54, "magnetic_order": "none", "dimensions_of_bonding": 3, "is_polar": false, "nearest_neighbours_Å": {"Pd–In": 2.69, "Ba–In": 3.58}, "neighbours": {"Ba": "10 In at 3.58 to 3.92 Å and 4 Pd (2 at 3.59 and 2 at 3.77 Å)", "Pd1": "7 In at 2.69 to 2.92 Å and 2 Ba at 3.59 Å", "Pd2": "7 In at 2.77 to 3.00 Å, 2 Pd at 3.61 Å and 2 Ba at 3.77 Å", "In1": "4 Pd (1 at 2.69 and 3 at 2.79 Å), 5 In (2 at 3.09, 1 at 3.12 and 2 at 3.15 Å) and 1 Ba at 3.84 Å [2 more In at 3.57 Å]", "In2": "3 Pd (1 at 2.75 and 2 at 2.79 Å), 6 In (2 at 3.10, 2 at 3.20 and 2 at 3.57 Å) and 3 Ba (2 at 3.61 and 1 at 3.80 Å)", "In3": "4 Pd (1 at 2.77, 1 at 2.85 and 2 at 2.92 Å), 5 In (1 at 3.10, 2 at 3.15 and 2 at 3.20 Å) and 3 Ba (2 at 3.69 and 1 at 3.92 Å)", "In4": "3 Pd (2 at 2.77 and 1 at 3.00 Å), 4 In (2 at 3.09, 1 at 3.10 and 1 at 3.12 Å) and 3 Ba (1 at 3.58 and 2 at 3.60 Å)"}, "lowest_mixture_of_other_formulas": [{"formula": "BaPdIn2", "space_group": "Cmcm", "share_of_atoms": 0.381, "formation_energy_eV_per_atom": -0.685, "structure_is_from": "the Materials Project"}, {"formula": "BaPd2In5", "space_group": "Immm", "share_of_atoms": 0.381, "formation_energy_eV_per_atom": -0.594, "structure_is_from": "Alexandria"}, {"formula": "Pd2In3", "space_group": "P-3m1", "share_of_atoms": 0.238, "formation_energy_eV_per_atom": -0.556, "structure_is_from": "the Materials Project"}], "energy_above_that_mixture_meV_per_atom": 2}, "structure": {"cell": {"a": 18.951, "b": 4.557, "c": 7.958}, "sites": [["Ba", "4c", 0.1178, 0.25, 0.0223], ["Pd", "4c", 0.2359, 0.25, 0.5464], ["Pd", "4c", 0.4616, 0.25, 0.8493], ["In", "4c", 0.095, 0.25, 0.5016], ["In", "4c", 0.2975, 0.25, 0.2334], ["In", "4c", 0.3111, 0.25, 0.8457], ["In", "4c", 0.4612, 0.25, 0.2268]], "relaxed_in": "r²SCAN", "before_relaxation": {"source": "a calculated one from the Alexandria database", "space_group": "Pnma", "cell": {"a": 19.141, "b": 4.586, "c": 8.007}, "sites": [["Ba", "4c", 0.1191, 0.25, 0.0223], ["Pd", "4c", 0.236, 0.25, 0.5444], ["Pd", "4c", 0.4608, 0.25, 0.8462], ["In", "4c", 0.0945, 0.25, 0.5035], ["In", "4c", 0.2986, 0.25, 0.2317], ["In", "4c", 0.3111, 0.25, 0.8435], ["In", "4c", 0.4621, 0.25, 0.2328]]}}, "notes_on_the_results": {"notes": ["No lower state came from starting with parallel or opposed spins."]}, "run_times": {"relaxation_and_ground_state": ["The learned potential PET-MAD, first guess at the structure, which DFT may not use (28 atoms): 9 s on 4 vCPUs (AMD EPYC).", "r²SCAN single point (28 atoms, 18 k-points, spin-polarised): 81 s on 4 vCPUs (Intel Xeon).", "r²SCAN single point, 10 runs: from 19 s (28 atoms, 48 k-points, light settings) to 85 s (28 atoms, 48 k-points, spin-polarised, light settings) on 16 vCPUs (Intel Xeon), summing to 8.0 min.", "r²SCAN relaxation, 2 runs (28 atoms): 55 s (56 k-points, 6 steps) and 1.7 min (140 k-points, 4 steps) on 16 vCPUs (Intel Xeon).", "r²SCAN single point with band energies (28 atoms, 80 k-points, bands at 102 k-points): 1.9 min on 16 vCPUs (Intel Xeon).", "Together these used 3.4 vCPU-hours."]}}